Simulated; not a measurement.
{"formula": "TiIrCuZn", "space_group": "I-4m2", "property": "Mössbauer parameters", "of": {"nucleus": "193Ir"}, "method": {"name": "r²SCAN", "program": "dft", "known_error": "These runs use's own PAW data, which differ from the ground state's."}, "notes": ["Spin–orbit coupling is left out, which can move the gradients at and beside Ir. In our tests it moved some heavy elements' by next to nothing, and Bi's in Bi₂Se₃ by over half."], "values": {"sites": {"Ir": {"isomer_shift_mm_per_s": 0.81, "quadrupole_splitting_mm_per_s": -2.4, "Vzz_1e21_V_per_m2": -15.6, "asymmetry": 0, "Vzz_axis": "along c"}}}, "structure": {"cell": {"a": 3.878, "c": 7.268}, "sites": [["Ti", "2a", 0, 0, 0], ["Ir", "2c", 0, 0.5, 0.25], ["Cu", "2d", 0, 0.5, 0.75], ["Zn", "2b", 0, 0, 0.5]], "relaxed_in": "r²SCAN", "starting_structure": "a calculated one from the Alexandria database"}, "ground_state": {"method": "r²SCAN", "program": "dft", "energy_above_hull_meV_per_atom": 71, "magnetic_order": "none"}, "notes_on_the_results": {"notes": ["The parameters are for atoms at rest. Velocities are for the γ ray of 73 keV. The splitting has the sign of eQVzz, for the ground level's tabulated quadrupole moment Q of +751 mb (Stone, IAEA, INDC(NDS)-0833, 2021).", "By Löwdin's projections in the DFT code, Ir's d orbitals hold 8.25 electrons, and dxy + dx²−y² − (dxz + dyz)/2 − dz² is +0.03, with z along the axis of Vzz. These counts move charge from anions to cations, so they compare only between sites with like neighbours, and to about 0.03 electron. A positive imbalance makes Vzz more positive, but uneven p orbitals, which aren't counted, often outweigh it.", "The isomer shift is against Ir metal, from the density at the nucleus by a straight line that is fitted to the measured shifts of 7 sites. So few sites make the known error itself unsure, and five of them are complex ions, which we calculated in salts of our own choice."]}, "run_times": {"this_property": ["r²SCAN single point with electric field gradients (4 atoms, 21,296 k-points): 80 s on 4 vCPUs (Intel Xeon).", "r²SCAN single point with electric field gradients on a coarser k-mesh as a check (4 atoms, 7,776 k-points): 63 s on 4 vCPUs (Intel Xeon).", "r²SCAN single point (4 atoms, 3,888 k-points): 38 s on 4 vCPUs (Intel Xeon).", "Together these used 12 vCPU-minutes."]}}